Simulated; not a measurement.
{"formula": "SnSbO2Br", "space_group": "Cmcm", "property": "orbital make-up of the electronic states", "method": {"name": "r²SCAN, with Löwdin's projections of the states", "program": "our DFT code", "known_error": "In our tests on 61 crystals, our DFT code and VASP agreed within 0.05 eV on a centre and 1 point on a share nine times in ten, but another choice of orbitals often changes a share by 10 to 60% of itself, and typically moves a centre by 0.1 eV, or by 0.3 for an early metal's d and 0.7 for a metal's p."}, "notes": ["Our DFT code projects the states on free atoms' orbitals, made orthogonal by Löwdin's method, and our own script averages over energy, so counts and shares are approximate.", "A shell's centre is the mean energy of the middle 80% of its filled states, over all its element's atoms, and its marks are the means around their 10% and 90% points. Its count includes its share of the bonds, so a formally empty shell has one too.", "What a shell has below the lowest energy that is counted, as in the 2s bands of N, O and F, is left out, so its count can be short.", "Energies are from the valence-band top, and states are counted down to −12 eV, or −17 for Sn 5s and Sb 5s. A shell may have gaps between its marks, so its centre is a mean and needn't be a level. Weight in a distant band can pull a mark far out, and the centre too.", "The shares of the highest filled and the lowest empty state are means over any states that are degenerate with them. Those within 0.3 eV can differ, since a flatter band nearby can outweigh that state.", "The rest of the states lies in shells that aren't named, such as most elements' outer s, or in no orbital, as between the atoms.", "These states are calculated without spin–orbit coupling, which would split Br 4p, Sb 5p and Sn 5p.", "The remaining notes are on the crystal's structure and ground state.", "The gap in r²SCAN is typically 20 to 30% too narrow, by our tests."], "values": {"filled_shells": {"Sn 5s": {"electrons_per_atom": 1.8, "centre_eV": -4.44, "lower_mark_eV": -7.7, "upper_mark_eV": -0.4}, "Sn 5p": {"electrons_per_atom": 1.1, "centre_eV": -3.88, "lower_mark_eV": -6.0, "upper_mark_eV": -1.7}, "Sb 5s": {"electrons_per_atom": 1.6, "centre_eV": -7.17, "lower_mark_eV": -10.1, "upper_mark_eV": -1.3}, "Sb 5p": {"electrons_per_atom": 1.5, "centre_eV": -4.4, "lower_mark_eV": -6.4, "upper_mark_eV": -1.6}, "O 2p": {"electrons_per_atom": 5.0, "centre_eV": -4.36, "lower_mark_eV": -7.7, "upper_mark_eV": -1.9}, "Br 4p": {"electrons_per_atom": 5.5, "centre_eV": -2.29, "lower_mark_eV": -4.2, "upper_mark_eV": -0.9}}, "shares_within_0.3_eV_of_the_valence_band_top_percent": {"Br 4p": 36, "Sn 5s": 28, "O 2p": 25, "Sb 5s": 5, "Sn 5p": 3, "Sb 5p": 2, "the rest": 2}, "shares_within_0.3_eV_of_the_conduction_band_bottom_percent": {"Sn 5p": 42, "Sb 5p": 32, "O 2p": 3, "Sb 5s": 2, "Br 4p": 1, "Sn 5s": 1, "the rest": 19}, "shares_of_the_highest_filled_state_percent": {"Br 4p": 35, "Sn 5s": 27, "O 2p": 26, "Sb 5s": 7, "Sn 5p": 2, "Sb 5p": 2, "the rest": 1}, "shares_of_the_lowest_empty_state_percent": {"Sn 5p": 45, "Sb 5p": 31, "Sb 5s": 2, "O 2p": 1, "the rest": 21}}, "structure": {"cell": {"a": 5.561, "b": 12.684, "c": 5.471}, "sites": [["Sn", "4c", 0, 0.1035, 0.25], ["Sb", "4c", 0, 0.4195, 0.25], ["O", "8e", 0.2678, 0, 0], ["Br", "4c", 0, 0.7558, 0.25]], "relaxed_in": "r²SCAN", "starting_structure": "a calculated one from the Alexandria database"}, "ground_state": {"method": "r²SCAN", "program": "our DFT code", "energy_above_hull_meV_per_atom": 81, "magnetic_order": "none"}, "run_times": {"this_property": ["Our DFT code, r²SCAN single point with density of states (10 atoms, 5×5×5 k-mesh, 1,210-point k-mesh for the density of states): 14 s on 16 vCPUs (AMD EPYC)."]}}